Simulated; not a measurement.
{"formula": "Rb3K2InBr6", "space_group": "C2/m", "property": "Bader charges", "method": {"name": "r²SCAN+rVV10, with Bader's analysis of the density", "program": "our DFT code", "known_error": "In our tests on over 100 crystals, our DFT code's and VASP's mean charges of an element differed by 0.01 e in the median, and by about 0.3 e at most, in perchlorates, where our DFT code's match a calculation with all the electrons."}, "notes": ["A Bader charge is not an oxidation state: in a salt it's usually smaller, and in an alloy it also counts how the atoms share the space.", "Our own script averages the atoms' charges, and gives any maximum of the density on a bond between two like atoms of a non-metal or metalloid to those atoms.", "The remaining notes are on the crystal's structure and ground state.", "The gap of a halide in r²SCAN+rVV10 is typically 25 to 35% too narrow, by our tests."], "structure": {"cell": {"a": 20.612, "b": 4.734, "c": 9.479, "beta": 102.95}, "sites": [["Rb", "2a", 0, 0, 0], ["Rb", "4i", 0.335, 0, 0.6649], ["K", "4i", 0.3327, 0, 0.1651], ["In", "2c", 0, 0, 0.5], ["Br", "4i", 0.1652, 0, 0.5933], ["Br", "4i", 0.1692, 0, 0.0779], ["Br", "4i", 0.4959, 0, 0.2538]], "relaxed_in": "r²SCAN+rVV10", "starting_structure": "a calculated one from the Alexandria database"}, "values": {"mean_charges_e": {"Rb": 0.83, "K": 0.84, "In": 0.71, "Br": -0.82}, "mean_basin_volumes_Å3": {"Rb": 29.3, "K": 22.3, "In": 32.9, "Br": 47.1}}, "ground_state": {"method": "r²SCAN+rVV10", "program": "our DFT code", "energy_above_hull_meV_per_atom": 22, "magnetic_order": "none"}, "run_times": {"this_property": ["Our DFT code, r²SCAN+rVV10 single point with Bader charges (12 atoms, 96 k-points): 25 s on 16 vCPUs (Intel Xeon)."]}}